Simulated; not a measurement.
{"series": "Core levels of the products of the adsorption of Cl2 on bare silicides and aluminides", "what_changes": "the compound", "about": "These values are gathered from the members' own records, and the series may have further members that aren't given here. A pair of members is compared in the methods that have both. The methods disagree on it if two put it in opposite orders, each by more than any stated margin, and it's otherwise too close to tell if one is within that margin. Signs are counted likewise. A percentage is null where the mean size is within the margin. Agreement between methods doesn't show that they're right.", "quantities": [{"quantity": "Cl 2p3/2 binding energy from the Fermi level, in eV", "methods_and_checks": ["Plane-wave PAW DFT in VASP 6.6.1, as the difference of total energies with and without a core hole, corrected on a surface for the hole's periodic images. Each functional takes the same structure, which r²SCAN+rVV10 in our DFT code relaxed, mostly from a learned potential's proposal. Each element's binding energies are tied to one measured line, so the functionals' agreement on their size shows little, and it's their changes between members that test them. The runs have a frozen core, and on our test molecules r²SCAN's 2p shifts of Al, Si, P and S were on average 6 to 7% larger than all-electron PySCF's, by up to 0.6 eV, and some metals' were off by as large a share or more. A small shift whose initial- and final-state parts nearly cancel can be off by a larger one. A member with unlike atoms of an element gives the sort that its note names. Unless the quantity names an element, that atom can be of another element from one member to the next, as the one that binds comes first. Outside metals each face has its own zero, its vacuum level, so a change of binding energy between faces includes that of their potentials, and spectra wouldn't show it as it stands. Members can differ in their site and coverage, and their own records have the known errors."], "members": [{"member": "bare C54-TiSi₂(001)", "note": "2p3/2 of Cl, bonded to Ti of the surface; its sort is unchecked against measurements", "r²SCAN": 198.06, "RPBE": 198.08, "PBEsol": 198.13}, {"member": "bare CoSi₂(111), ending in a Si–Co–Si trilayer", "note": "2p3/2 of Cl, bonded to Si and Co of the surface; its sort is unchecked against measurements", "r²SCAN": 198.73, "RPBE": 198.76, "PBEsol": 198.81}, {"member": "bare NiSi(010), in the setting Pnma, whose b is the shortest axis", "note": "2p3/2 of Cl, bonded to Si of the surface; its sort is unchecked against measurements", "r²SCAN": 198.61, "RPBE": 198.63, "PBEsol": 198.63}, {"member": "bare NiAl(110)", "note": "2p3/2 of Cl, bonded to Ni and 2 Al of the surface; its sort is unchecked against measurements", "r²SCAN": 198.76, "RPBE": 198.78, "PBEsol": 198.82}, {"member": "bare RuAl(110)", "note": "2p3/2 of Cl, bonded to Al and 2 Ru of the surface; its sort is unchecked against measurements", "r²SCAN": 198.94, "RPBE": 198.98, "PBEsol": 199.03}], "agreement": {"margin": 0.1, "all methods": {"on_each_member's_sign": {"agree": 5, "disagree": 0}, "on_each_pair's_order": {"agree": 9, "disagree": 0, "too_close_to_tell": 1}}, "RPBE against r²SCAN": {"on_each_member's_sign": {"agree": 5, "disagree": 0}, "on_each_pair's_order": {"agree": 9, "disagree": 0, "too_close_to_tell": 1}, "mean_difference": 0.026, "mean_absolute_difference_as_percent_of_the_mean_size": 0.0, "mean_absolute_difference_in_changes_between_members_as_percent_of_their_mean_size": 2.6}, "PBEsol against r²SCAN": {"on_each_member's_sign": {"agree": 5, "disagree": 0}, "on_each_pair's_order": {"agree": 9, "disagree": 0, "too_close_to_tell": 1}, "mean_difference": 0.064, "mean_absolute_difference_as_percent_of_the_mean_size": 0.0, "mean_absolute_difference_in_changes_between_members_as_percent_of_their_mean_size": 8.4}}}, {"quantity": "shift from free Cl2's Cl bonded to Cl, in eV", "methods_and_checks": ["Plane-wave PAW DFT in VASP 6.6.1, as the difference of total energies with and without a core hole, corrected on a surface for the hole's periodic images. Each functional takes the same structure, which r²SCAN+rVV10 in our DFT code relaxed, mostly from a learned potential's proposal. Each element's binding energies are tied to one measured line, so the functionals' agreement on their size shows little, and it's their changes between members that test them. The runs have a frozen core, and on our test molecules r²SCAN's 2p shifts of Al, Si, P and S were on average 6 to 7% larger than all-electron PySCF's, by up to 0.6 eV, and some metals' were off by as large a share or more. A small shift whose initial- and final-state parts nearly cancel can be off by a larger one. A member with unlike atoms of an element gives the sort that its note names. Unless the quantity names an element, that atom can be of another element from one member to the next, as the one that binds comes first. Outside metals each face has its own zero, its vacuum level, so a change of binding energy between faces includes that of their potentials, and spectra wouldn't show it as it stands. Members can differ in their site and coverage, and their own records have the known errors."], "members": [{"member": "bare C54-TiSi₂(001)", "note": "2p3/2 of Cl, bonded to Ti of the surface; counted from free Cl2's Cl bonded to Cl; its sort is unchecked against measurements", "r²SCAN": -6.1, "RPBE": -6.1, "PBEsol": -5.94}, {"member": "bare CoSi₂(111), ending in a Si–Co–Si trilayer", "note": "2p3/2 of Cl, bonded to Si and Co of the surface; counted from free Cl2's Cl bonded to Cl; its sort is unchecked against measurements", "r²SCAN": -3.9, "RPBE": -4.02, "PBEsol": -3.9}, {"member": "bare NiSi(010), in the setting Pnma, whose b is the shortest axis", "note": "2p3/2 of Cl, bonded to Si of the surface; counted from free Cl2's Cl bonded to Cl; its sort is unchecked against measurements", "r²SCAN": -4.59, "RPBE": -4.67, "PBEsol": -4.55}, {"member": "bare NiAl(110)", "note": "2p3/2 of Cl, bonded to Ni and 2 Al of the surface; counted from free Cl2's Cl bonded to Cl; its sort is unchecked against measurements", "r²SCAN": -4.34, "RPBE": -4.44, "PBEsol": -4.28}, {"member": "bare RuAl(110)", "note": "2p3/2 of Cl, bonded to Al and 2 Ru of the surface; counted from free Cl2's Cl bonded to Cl; its sort is unchecked against measurements", "r²SCAN": -4.24, "RPBE": -4.28, "PBEsol": -4.08}], "agreement": {"margin": 0.1, "all methods": {"on_each_member's_sign": {"agree": 5, "disagree": 0}, "on_each_pair's_order": {"agree": 9, "disagree": 0, "too_close_to_tell": 1}}, "RPBE against r²SCAN": {"on_each_member's_sign": {"agree": 5, "disagree": 0}, "on_each_pair's_order": {"agree": 9, "disagree": 0, "too_close_to_tell": 1}, "mean_difference": -0.068, "mean_absolute_difference_as_percent_of_the_mean_size": 1.5, "mean_absolute_difference_in_changes_between_members_as_percent_of_their_mean_size": 6.3}, "PBEsol against r²SCAN": {"on_each_member's_sign": {"agree": 5, "disagree": 0}, "on_each_pair's_order": {"agree": 9, "disagree": 0, "too_close_to_tell": 1}, "mean_difference": 0.084, "mean_absolute_difference_as_percent_of_the_mean_size": 1.8, "mean_absolute_difference_in_changes_between_members_as_percent_of_their_mean_size": 9.3}}}, {"quantity": "shift from the substrate's own line, of a surface atom that the species has changed, in eV", "methods_and_checks": ["Plane-wave PAW DFT in VASP 6.6.1, as the difference of total energies with and without a core hole, corrected on a surface for the hole's periodic images. Each functional takes the same structure, which r²SCAN+rVV10 in our DFT code relaxed, mostly from a learned potential's proposal. Each element's binding energies are tied to one measured line, so the functionals' agreement on their size shows little, and it's their changes between members that test them. The runs have a frozen core, and on our test molecules r²SCAN's 2p shifts of Al, Si, P and S were on average 6 to 7% larger than all-electron PySCF's, by up to 0.6 eV, and some metals' were off by as large a share or more. A small shift whose initial- and final-state parts nearly cancel can be off by a larger one. A member with unlike atoms of an element gives the sort that its note names. Unless the quantity names an element, that atom can be of another element from one member to the next, as the one that binds comes first. Outside metals each face has its own zero, its vacuum level, so a change of binding energy between faces includes that of their potentials, and spectra wouldn't show it as it stands. Members can differ in their site and coverage, and their own records have the known errors."], "members": [{"member": "bare C54-TiSi₂(001)", "note": "2p3/2 of surface Ti bonded to 8 Si, and to Cl of the species; its sort is unchecked against measurements", "r²SCAN": 0.95, "RPBE": 0.88, "PBEsol": 0.87}, {"member": "bare CoSi₂(111), ending in a Si–Co–Si trilayer", "note": "2p3/2 of surface Co bonded to 7 Si, and to Cl of the species; its sort is unchecked against measurements", "r²SCAN": -0.31, "RPBE": -0.32, "PBEsol": -0.29}, {"member": "bare NiSi(010), in the setting Pnma, whose b is the shortest axis", "note": "2p3/2 of surface Si bonded to 4 Ni and Si, and to Cl of the species; its sort is unchecked against measurements", "r²SCAN": 0.27, "RPBE": 0.22, "PBEsol": 0.23}, {"member": "bare NiAl(110)", "note": "2p3/2 of surface Ni bonded to 6 Al and 4 Ni, and to Cl of the species; its sort is unchecked against measurements", "r²SCAN": -0.4, "RPBE": -0.39, "PBEsol": -0.39}, {"member": "bare RuAl(110)", "note": "3d5/2 of surface Ru bonded to 6 Al and 4 Ru, and to Cl of the species; its sort is unchecked against measurements", "r²SCAN": -0.01, "RPBE": -0.02, "PBEsol": 0.0}], "agreement": {"margin": 0.1, "all methods": {"on_each_member's_sign": {"agree": 4, "disagree": 0, "too_close_to_tell": 1}, "on_each_pair's_order": {"agree": 9, "disagree": 0, "too_close_to_tell": 1}}, "RPBE against r²SCAN": {"on_each_member's_sign": {"agree": 4, "disagree": 0, "too_close_to_tell": 1}, "on_each_pair's_order": {"agree": 9, "disagree": 0, "too_close_to_tell": 1}, "mean_difference": -0.026, "mean_absolute_difference_as_percent_of_the_mean_size": 7.7, "mean_absolute_difference_in_changes_between_members_as_percent_of_their_mean_size": 6.1}, "PBEsol against r²SCAN": {"on_each_member's_sign": {"agree": 4, "disagree": 0, "too_close_to_tell": 1}, "on_each_pair's_order": {"agree": 9, "disagree": 0, "too_close_to_tell": 1}, "mean_difference": -0.016, "mean_absolute_difference_as_percent_of_the_mean_size": 8.2, "mean_absolute_difference_in_changes_between_members_as_percent_of_their_mean_size": 7.6}}}]}